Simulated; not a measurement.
{"formula": "Ba2ZnSn", "space_group": "Fm-3m", "property": "Mössbauer parameters", "of": {"nucleus": "119Sn"}, "method": {"name": "r²SCAN", "program": "dft", "known_error": "In our tests its isomer shifts missed 27 measured ones by 0.12 mm/s on average, and its splittings were typically a quarter off, and too large for tin(II)."}, "notes": ["The parameters are for atoms at rest. Velocities are for the γ ray of 23.87 keV.", "The isomer shift is against CaSnO₃ or SnO₂, from the density at the nucleus by a straight line that is fitted to the measured shifts of 27 sites. How well it ranks similar crystals hasn't been tested.", "The values leave out spin–orbit coupling."], "caution": "The crystal's structure or ground state is in some doubt; see the notes after the results.", "structure": {"cell": {"a": 8.376}, "sites": [["Ba", "8c", 0.25, 0.25, 0.25], ["Zn", "4a", 0, 0, 0], ["Sn", "4b", 0.5, 0.5, 0.5]], "relaxed_in": "r²SCAN", "starting_structure": "a calculated one from the Alexandria database"}, "values": {"sites": {"Sn": {"isomer_shift_mm_per_s": 2.05, "quadrupole_splitting_mm_per_s": 0}}}, "ground_state": {"method": "r²SCAN", "program": "dft", "energy_above_hull_meV_per_atom": 98, "magnetic_order": "none"}, "notes_on_the_results": {"notes": ["By Löwdin's projections, Sn's valence shell holds 1.43 s and 3.21 p electrons. These counts move charge from anions to cations, so they compare only between sites with like neighbours, and to about 0.03 electron. In a few test crystals an s electron was worth about +3.6 mm/s of shift, and a p electron −0.4.", "The remaining notes are on the crystal's structure and ground state.", "The ground state's bands, in r²SCAN, touch or overlap only slightly, and that functional can close a real gap."]}, "run_times": {"this_property": ["r²SCAN single point with electric field gradients (4 atoms, 7×7×7 k-mesh): 5 s on 4 vCPUs (AMD EPYC).", "r²SCAN single point (4 atoms, 7×7×7 k-mesh): 5 s on 4 vCPUs (AMD EPYC).", "Together these used 40 vCPU-seconds."]}}